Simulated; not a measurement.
{"formula": "Ca6PoSe5", "space_group": "C2/m", "property": "spin–orbit splittings at the band edges", "method": {"name": "r²SCAN with spin–orbit coupling", "program": "dft", "known_error": "In our tests on 11 semiconductors with no atom heavier than tellurium, r²SCAN's split-off energies were typically 5% under the measured ones (in Carrier and Wei, arXiv:cond-mat/0403409), while its gaps are usually too narrow, and its spin splittings have had only one test against measurement (Sakano et al., arXiv:1205.3005)."}, "notes": ["The bands, and so the gap, were made self-consistent with spin–orbit coupling, with no atom moved.", "The crystal has an inversion, which with time reversal keeps every level twofold, so no band's spins are split.", "Coordinates of k are in the reciprocal axes of the conventional cell.", "The remaining notes are on the crystal's structure and ground state.", "Nearly all the compounds of Po from which the hull is built are copies of like elements' compounds, so a missing competing phase is likelier than usual.", "Without spin–orbit coupling, the gap in r²SCAN+rVV10 of a compound of Pb, Bi or Po can be far wider than the real one, as it is in PbTe and Bi₂Te₃.", "With spin–orbit coupling a gap in r²SCAN+rVV10 is usually too narrow, so it needn't be nearer the real one than the gap without."], "values": {"r²SCAN_gap_without_the_coupling_eV": 2.19, "r²SCAN_gap_with_the_coupling_eV": 1.82, "valence_top_at": "Γ", "conduction_bottom_at": "zone-boundary point k = (0.5, 0.5, −0.5)", "valence_spin_splitting_meV": 0, "valence_spin_splitting_coefficient_α_eV_Å": 0, "conduction_spin_splitting_meV": 0, "conduction_spin_splitting_coefficient_α_eV_Å": 0}, "structure": {"cell": {"a": 7.368, "b": 12.753, "c": 7.359, "beta": 109.52}, "sites": [["Ca", "4i", 0.2621, 0, 0.7425], ["Ca", "8j", 0.2402, 0.3257, 0.7439], ["Po", "2a", 0, 0, 0], ["Se", "2d", 0, 0.5, 0.5], ["Se", "4g", 0, 0.3334, 0], ["Se", "4h", 0, 0.1644, 0.5]], "relaxed_in": "r²SCAN+rVV10", "starting_structure": "a guess, made by putting other elements into another crystal's structure, with its cell estimated from like compounds, by learned potentials and a fit to DFT's volumes"}, "ground_state": {"method": "r²SCAN+rVV10", "program": "dft", "energy_above_hull_meV_per_atom": 27, "magnetic_order": "none"}, "notes_on_the_results": {"notes": ["Without the coupling, the valence edge at Γ has three levels within 76 meV. With it, the second pair of levels there lies 70 meV lower than the first, and the third 1.09 eV lower. The closest fit to one threefold level has a split-off energy of 1.06 eV. That doesn't count as a value, since without the coupling another level lies 1.22 eV lower, and the coupling here may be strong enough to mingle the two.", "Without the coupling, the conduction edge isn't a threefold level that lies clear of the other bands, so it gets no split-off energy."]}, "run_times": {"this_property": ["r²SCAN single point, 2 runs (12 atoms): 17 s (3×3×3 k-mesh) and 56 s (5×5×5 k-mesh) on 4 vCPUs (Intel Xeon).", "r²SCAN single point with band energies (12 atoms, 3×3×3 k-mesh, bands at 84 k-points): 32 s on 16 vCPUs (Intel Xeon).", "r²SCAN single point with band energies (12 atoms, 3×3×3 k-mesh, bands at 33 k-points): 40 s on 4 vCPUs (Intel Xeon).", "r²SCAN+SOC single point with band energies (12 atoms, 3×3×3 k-mesh, with a search for the band edges over many further k-points): 8.4 min on 16 vCPUs (Intel Xeon).", "Together these used 2.5 vCPU-hours."]}}